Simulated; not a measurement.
{"material": "amorphous Sc₂O₃ on GaP", "family": "amorphous insulators on silicon, germanium and other cubic channels", "design": {"channel": "GaP", "host": "Sc", "guest": null, "share": 0.2, "nitrogen": 0}, "what": "one periodic stack of amorphous Sc₂O₃ and GaP(001), with two interfaces", "formula": "Ga48Sc50O87P40", "method": "A stack is periodic, with two abrupt interfaces on GaP(001), and has no native oxide, interlayer, hydrogen or fixed charge. Both of the channel's faces end in Ga. The insulator has just enough extra anions to take the electrons of the faces' cut bonds. The insulator was melted and quenched between the faces by the learned potential PET-MAD, with every mass set to 25 u, under restraints that keep the channel whole, its back bonds free of anions, the anions apart and the film unpolarised. Then r²SCAN relaxed it for up to about eight steps at one k-point, with the channel's inner planes held, and lined up the two sides by the potentials at their atoms. The insulator's edges are medians over 6 cells of the glass alone, which PET-MAD quenched and r²SCAN relaxed. They are from PBE0 with 1/ε∞ of exact exchange, in one snapshot of PET-MAD's zero-point and 300 K vibrations. The channel's edges are HSE06's at r²SCAN's lattice, with the valence edge raised as spin–orbit coupling raises r²SCAN's. The code is our DFT code, but for the channel's lattice and spin–orbit shift and the glass's ε∞, which are VASP's.", "check_against_measurements": {"summary": "This method failed its check, against internal photoemission from one group on 12 channels and photoemission from seven groups on silicon. Between channels, a change in the insulator's conduction edge over the channel's valence edge was 0.68 eV off (root mean square), where 0.5 was allowed and predicting no change gives 0.70. A change of insulator was 0.69 eV off for electrons, against 0.64, and 0.87 for holes, against 0.92. Without silica, both were about twice as far off as predicting no change. Against internal photoemission, the conduction edges of insulators other than silica lay 0.5 eV too low on silicon, on average, and 0.5 eV too high on germanium. Barriers for holes were 0.7 eV too high on average, and Al₂O₃'s and HfO₂'s on silicon 0.9 to 2.3 eV too high. Nine of the alloy channels weren't compared, SiGe among them. The channel's gap, which the barrier for electrons subtracts, is unchecked, as are the density, the permittivity and the bonds.", "properties": {}}, "caveats": ["The potential feels no long-range field, and it sets where the ions near the interface end up, and so the interface's dipole. Melting eight pairs again in r²SCAN moved their mean barriers by up to 0.7 eV, and the standard errors leave that out.", "A stack has a gap if r²SCAN gives it over 0.3 eV at its one k-point. The others are averaged in, and the mean is unsound if they are the majority.", "By our own rule, a cell is partly crystallised if its cations' strongest Bragg peak is over half a perfect crystal's. Glassy ones have 0.15 to 0.4 of it, and some lie between.", "The hybrid's gaps of these glasses can miss those of real films by about 2 eV either way. Silica's is 9.9 eV against a measured 8.9 (Afanas'ev and Stesmans, 2000)."], "this_stack": {"electron_barrier_ev": 1.385, "hole_barrier_ev": 2.155, "r2scan_gap_at_one_k_point_ev": 2.157}, "mean_of_all_stacks": {"electron_barrier_ev": 1.302, "hole_barrier_ev": 2.238, "percent_with_a_gap": 100.0}, "partly_crystallised": false, "strongest_bragg_peak_of_the_cations": 0.498, "mean_atom_of_the_channel_faces": {"bonds_to_insulator_anions": 1.938, "bonds_to_insulator_cations": 0.062, "bonds_along_the_face": 0.0, "share_with_under_four_bonds": 0.062}, "largest_force_left_ev_angstrom": 0.097, "quench_ps": 14.1, "structure_from_learned_potential": {"lattice_angstrom": [[10.9, 0.0, 0.0], [0.0, 10.9, 0.0], [0.0, 0.0, 31.371]], "sites_fractional": [["Ga", 0.9742, 0.9608, 0.4393], ["Ga", 0.2369, 0.2329, 0.4302], ["Ga", 0.0328, 0.531, 0.4351], ["Ga", 0.264, 0.7559, 0.4335], ["Ga", 0.4937, 0.9871, 0.4352], ["Ga", 0.7204, 0.2129, 0.4379], ["Ga", 0.5413, 0.5297, 0.4378], ["Ga", 0.7561, 0.748, 0.4304], ["P", 0.1284, 0.3786, 0.3922], ["P", 0.3767, 0.1204, 0.3912], ["P", 0.126, 0.8755, 0.3932], ["P", 0.3882, 0.6244, 0.3933], ["P", 0.6289, 0.3713, 0.3951], ["P", 0.8743, 0.1156, 0.3962], ["P", 0.6244, 0.873, 0.3903], ["P", 0.8846, 0.6225, 0.3902], ["Ga", 0.9967, 0.2474, 0.3496], ["Ga", 0.2472, 0.9994, 0.3475], ["Ga", 0.0032, 0.7519, 0.3472], ["Ga", 0.2568, 0.5021, 0.3483], ["Ga", 0.5013, 0.2534, 0.3485], ["Ga", 0.7504, 0.0001, 0.3482], ["Ga", 0.5011, 0.7503, 0.347], ["Ga", 0.7528, 0.4962, 0.3489], ["P", 0.125, 0.125, 0.304], ["P", 0.375, 0.375, 0.304], ["P", 0.125, 0.625, 0.304], ["P", 0.375, 0.875, 0.304], ["P", 0.625, 0.125, 0.304], ["P", 0.875, 0.375, 0.304], ["P", 0.625, 0.625, 0.304], ["P", 0.875, 0.875, 0.304], ["Ga", 0.0, 0.0, 0.2606], ["Ga", 0.25, 0.25, 0.2606], ["Ga", 0.0, 0.5, 0.2606], ["Ga", 0.25, 0.75, 0.2606], ["Ga", 0.5, 0.0, 0.2606], ["Ga", 0.75, 0.25, 0.2606], ["Ga", 0.5, 0.5, 0.2606], ["Ga", 0.75, 0.75, 0.2606], ["P", 0.125, 0.375, 0.2172], ["P", 0.375, 0.125, 0.2172], ["P", 0.125, 0.875, 0.2172], ["P", 0.375, 0.625, 0.2172], ["P", 0.625, 0.375, 0.2172], ["P", 0.875, 0.125, 0.2172], ["P", 0.625, 0.875, 0.2172], ["P", 0.875, 0.625, 0.2172], ["Ga", 0.0, 0.25, 0.1737], ["Ga", 0.25, 0.0, 0.1737], ["Ga", 0.0, 0.75, 0.1737], ["Ga", 0.25, 0.5, 0.1737], ["Ga", 0.5, 0.25, 0.1737], ["Ga", 0.75, 0.0, 0.1737], ["Ga", 0.5, 0.75, 0.1737], ["Ga", 0.75, 0.5, 0.1737], ["P", 0.125, 0.125, 0.1303], ["P", 0.375, 0.375, 0.1303], ["P", 0.125, 0.625, 0.1303], ["P", 0.375, 0.875, 0.1303], ["P", 0.625, 0.125, 0.1303], ["P", 0.875, 0.375, 0.1303], ["P", 0.625, 0.625, 0.1303], ["P", 0.875, 0.875, 0.1303], ["Ga", 0.0011, 0.9993, 0.0866], ["Ga", 0.2484, 0.254, 0.0875], ["Ga", 0.9966, 0.5007, 0.0851], ["Ga", 0.2498, 0.7459, 0.0871], ["Ga", 0.5044, 0.0019, 0.0873], ["Ga", 0.7485, 0.2539, 0.0816], ["Ga", 0.5014, 0.4964, 0.0842], ["Ga", 0.7447, 0.7533, 0.0862], ["P", 0.1317, 0.3814, 0.041], ["P", 0.3758, 0.1261, 0.0466], ["P", 0.1199, 0.8643, 0.0443], ["P", 0.3748, 0.6263, 0.0425], ["P", 0.6138, 0.3729, 0.0324], ["P", 0.8876, 0.1269, 0.0387], ["P", 0.6269, 0.8854, 0.041], ["P", 0.8574, 0.6204, 0.0424], ["Ga", 0.0501, 0.2197, 0.9982], ["Ga", 0.2579, 0.9881, 0.0085], ["Ga", 0.9806, 0.7484, 0.0015], ["Ga", 0.2719, 0.4937, 0.9945], ["Ga", 0.462, 0.2474, 0.9918], ["Ga", 0.7815, 0.9795, 0.998], ["Ga", 0.4878, 0.7649, 0.0002], ["Ga", 0.7028, 0.5437, 0.9919], ["Sc", 0.1621, 0.3978, 0.7392], ["Sc", 0.0829, 0.1946, 0.6702], ["O", 0.8449, 0.8123, 0.6839], ["Sc", 0.4328, 0.6537, 0.6023], ["O", 0.2525, 0.3432, 0.8756], ["O", 0.4607, 0.0231, 0.6382], ["Sc", 0.1496, 0.3732, 0.5913], ["Sc", 0.6693, 0.4018, 0.611], ["O", 0.0397, 0.6367, 0.9626], ["O", 0.5166, 0.6118, 0.8925], ["O", 0.5237, 0.748, 0.5492], ["O", 0.746, 0.3067, 0.6701], ["O", 0.989, 0.4709, 0.4869], ["Sc", 0.5503, 0.1205, 0.7504], ["Sc", 0.3675, 0.3265, 0.6641], ["O", 0.0538, 0.3079, 0.9466], ["Sc", 0.6432, 0.1443, 0.5264], ["Sc", 0.7475, 0.5451, 0.7894], ["O", 0.2488, 0.0922, 0.8839], ["O", 0.7609, 0.8763, 0.8649], ["O", 0.6795, 0.1418, 0.8546], ["Sc", 0.3445, 0.9505, 0.914], ["Sc", 0.3907, 0.8675, 0.5303], ["O", 0.1727, 0.5557, 0.7807], ["O", 0.258, 0.5852, 0.859], ["O", 0.7793, 0.4896, 0.9406], ["O", 0.3114, 0.476, 0.7052], ["O", 0.0585, 0.5489, 0.7057], ["O", 0.7175, 0.647, 0.846], ["O", 0.5714, 0.5208, 0.6725], ["O", 0.5912, 0.77, 0.631], ["O", 0.3628, 0.8814, 0.9754], ["O", 0.2357, 0.836, 0.8825], ["O", 0.7507, 0.0393, 0.9436], ["Sc", 0.8851, 0.93, 0.9084], ["O", 0.104, 0.7874, 0.803], ["Sc", 0.6348, 0.3874, 0.7172], ["O", 0.4746, 0.2277, 0.5389], ["O", 0.706, 0.0288, 0.6167], ["O", 0.1699, 0.1061, 0.9751], ["Sc", 0.8606, 0.1057, 0.5944], ["O", 0.2432, 0.4377, 0.5365], ["Sc", 0.4219, 0.4001, 0.5394], ["O", 0.7679, 0.2609, 0.4911], ["Sc", 0.7645, 0.8906, 0.7372], ["O", 0.923, 0.0983, 0.6586], ["O", 0.8612, 0.8452, 0.462], ["Sc", 0.4522, 0.5944, 0.7209], ["Sc", 0.9141, 0.4359, 0.6817], ["O", 0.0252, 0.7278, 0.5461], ["O", 0.8942, 0.8695, 0.9729], ["O", 0.7891, 0.5234, 0.7231], ["O", 0.567, 0.5068, 0.7622], ["O", 0.7678, 0.4977, 0.5508], ["Sc", 0.6008, 0.2879, 0.827], ["O", 0.4476, 0.7818, 0.8257], ["O", 0.0271, 0.9862, 0.4946], ["Sc", 0.2059, 0.6108, 0.6651], ["Sc", 0.6091, 0.1429, 0.6535], ["Sc", 0.2733, 0.7033, 0.8096], ["O", 0.6004, 0.6653, 0.9733], ["O", 0.5284, 0.3729, 0.879], ["Sc", 0.1186, 0.9409, 0.8431], ["O", 0.2911, 0.7338, 0.5638], ["O", 0.9388, 0.5602, 0.8059], ["Sc", 0.1414, 0.8291, 0.583], ["Sc", 0.1246, 0.1028, 0.5285], ["O", 0.3785, 0.8711, 0.464], ["Sc", 0.2798, 0.1998, 0.8277], ["Sc", 0.7107, 0.6612, 0.6754], ["Sc", 0.1196, 0.569, 0.5214], ["O", 0.1263, 0.0052, 0.691], ["O", 0.5159, 0.9272, 0.8974], ["Sc", 0.0171, 0.6566, 0.7616], ["O", 0.0292, 0.5307, 0.8863], ["Sc", 0.7889, 0.0241, 0.8224], ["O", 0.8119, 0.5493, 0.6353], ["Sc", 0.1294, 0.4621, 0.8359], ["Sc", 0.6649, 0.4999, 0.8858], ["Sc", 0.9671, 0.4779, 0.9402], ["Sc", 0.3964, 0.1182, 0.5869], ["Sc", 0.5786, 0.7694, 0.8683], ["O", 0.1679, 0.3167, 0.7962], ["O", 0.1024, 0.7627, 0.6401], ["O", 0.5171, 0.9932, 0.5492], ["O", 0.593, 0.7693, 0.7192], ["Sc", 0.8303, 0.1687, 0.7211], ["O", 0.4631, 0.1463, 0.9438], ["O", 0.2361, 0.2341, 0.7077], ["O", 0.1564, 0.6411, 0.4599], ["O", 0.5326, 0.5108, 0.5774], ["Sc", 0.2461, 0.0569, 0.7343], ["O", 0.8653, 0.0324, 0.7618], ["Sc", 0.9877, 0.9124, 0.6595], ["O", 0.6767, 0.0519, 0.7052], ["O", 0.4182, 0.9796, 0.7299], ["Sc", 0.4785, 0.8656, 0.6719], ["O", 0.7763, 0.0084, 0.5404], ["O", 0.2605, 0.2304, 0.6155], ["O", 0.9555, 0.0236, 0.8572], ["O", 0.276, 0.5006, 0.6212], ["O", 0.6913, 0.2474, 0.7614], ["O", 0.7544, 0.2598, 0.5762], ["O", 0.5145, 0.2813, 0.6212], ["O", 0.0126, 0.487, 0.5679], ["Sc", 0.8851, 0.6149, 0.5799], ["O", 0.269, 0.5731, 0.9429], ["Sc", 0.6487, 0.8854, 0.5796], ["Sc", 0.6311, 0.6096, 0.5274], ["O", 0.2092, 0.0447, 0.7967], ["Sc", 0.3787, 0.487, 0.8978], ["O", 0.2047, 0.1868, 0.4821], ["O", 0.3669, 0.7161, 0.6614], ["O", 0.6345, 0.9586, 0.7841], ["O", 0.0114, 0.2243, 0.5574], ["O", 0.7301, 0.4144, 0.8324], ["O", 0.4482, 0.1977, 0.8006], ["Sc", 0.8841, 0.3555, 0.5318], ["Sc", 0.4903, 0.8456, 0.7696], ["Sc", 0.6053, 0.0816, 0.9099], ["O", 0.5025, 0.4899, 0.4925], ["O", 0.9823, 0.2883, 0.7188], ["O", 0.8473, 0.7625, 0.777], ["O", 0.7718, 0.7511, 0.554], ["O", 0.989, 0.9503, 0.5896], ["O", 0.3558, 0.7221, 0.7519], ["O", 0.2574, 0.9913, 0.5584], ["O", 0.6575, 0.6427, 0.4615], ["Sc", 0.2283, 0.2354, 0.927], ["O", 0.603, 0.0979, 0.4618], ["O", 0.5026, 0.2487, 0.7036], ["Sc", 0.1443, 0.6767, 0.9071], ["Sc", 0.8987, 0.8744, 0.5278], ["Sc", 0.8848, 0.7269, 0.8401], ["O", 0.9948, 0.7936, 0.8874], ["O", 0.0441, 0.3569, 0.6427], ["O", 0.3461, 0.3547, 0.9659]]}, "structure_after_r2scan": {"lattice_angstrom": [[10.9, 0.0, 0.0], [0.0, 10.9, 0.0], [0.0, 0.0, 31.371]], "sites_fractional": [["Ga", 0.971, 0.9623, 0.4393], ["Ga", 0.2356, 0.2362, 0.4318], ["Ga", 0.03, 0.5317, 0.4344], ["Ga", 0.2612, 0.7571, 0.4336], ["Ga", 0.49, 0.9888, 0.4354], ["Ga", 0.7164, 0.2135, 0.4381], ["Ga", 0.5385, 0.5311, 0.4386], ["Ga", 0.7543, 0.7497, 0.4307], ["P", 0.1274, 0.3793, 0.3922], ["P", 0.3732, 0.1224, 0.3917], ["P", 0.1236, 0.8768, 0.3931], ["P", 0.3867, 0.6254, 0.3935], ["P", 0.6265, 0.3728, 0.3953], ["P", 0.8718, 0.1168, 0.3964], ["P", 0.6222, 0.8745, 0.3906], ["P", 0.8823, 0.6242, 0.39], ["Ga", 0.9965, 0.2475, 0.3498], ["Ga", 0.2466, 0.9997, 0.3476], ["Ga", 0.0027, 0.7518, 0.3471], ["Ga", 0.2564, 0.5022, 0.3484], ["Ga", 0.5004, 0.2534, 0.3487], ["Ga", 0.7499, 0.0003, 0.3482], ["Ga", 0.5009, 0.75, 0.3471], ["Ga", 0.7515, 0.496, 0.3488], ["P", 0.125, 0.125, 0.304], ["P", 0.375, 0.375, 0.304], ["P", 0.125, 0.625, 0.304], ["P", 0.375, 0.875, 0.304], ["P", 0.625, 0.125, 0.304], ["P", 0.875, 0.375, 0.304], ["P", 0.625, 0.625, 0.304], ["P", 0.875, 0.875, 0.304], ["Ga", 0.0, 0.0, 0.2606], ["Ga", 0.25, 0.25, 0.2606], ["Ga", 0.0, 0.5, 0.2606], ["Ga", 0.25, 0.75, 0.2606], ["Ga", 0.5, 0.0, 0.2606], ["Ga", 0.75, 0.25, 0.2606], ["Ga", 0.5, 0.5, 0.2606], ["Ga", 0.75, 0.75, 0.2606], ["P", 0.125, 0.375, 0.2172], ["P", 0.375, 0.125, 0.2172], ["P", 0.125, 0.875, 0.2172], ["P", 0.375, 0.625, 0.2172], ["P", 0.625, 0.375, 0.2172], ["P", 0.875, 0.125, 0.2172], ["P", 0.625, 0.875, 0.2172], ["P", 0.875, 0.625, 0.2172], ["Ga", 0.0, 0.25, 0.1737], ["Ga", 0.25, 0.0, 0.1737], ["Ga", 0.0, 0.75, 0.1737], ["Ga", 0.25, 0.5, 0.1737], ["Ga", 0.5, 0.25, 0.1737], ["Ga", 0.75, 0.0, 0.1737], ["Ga", 0.5, 0.75, 0.1737], ["Ga", 0.75, 0.5, 0.1737], ["P", 0.125, 0.125, 0.1303], ["P", 0.375, 0.375, 0.1303], ["P", 0.125, 0.625, 0.1303], ["P", 0.375, 0.875, 0.1303], ["P", 0.625, 0.125, 0.1303], ["P", 0.875, 0.375, 0.1303], ["P", 0.625, 0.625, 0.1303], ["P", 0.875, 0.875, 0.1303], ["Ga", 0.0, 0.9996, 0.0863], ["Ga", 0.248, 0.2551, 0.0876], ["Ga", 0.9959, 0.5004, 0.085], ["Ga", 0.2486, 0.7469, 0.0872], ["Ga", 0.504, 0.0023, 0.0875], ["Ga", 0.7484, 0.2543, 0.0816], ["Ga", 0.5006, 0.497, 0.084], ["Ga", 0.7442, 0.7533, 0.0863], ["P", 0.1312, 0.3816, 0.0413], ["P", 0.375, 0.1266, 0.0471], ["P", 0.1172, 0.8631, 0.0441], ["P", 0.3731, 0.6269, 0.0429], ["P", 0.6128, 0.3722, 0.0326], ["P", 0.8875, 0.1281, 0.0387], ["P", 0.6261, 0.8854, 0.0415], ["P", 0.8557, 0.619, 0.0428], ["Ga", 0.0517, 0.2195, 0.9981], ["Ga", 0.2566, 0.9881, 0.0094], ["Ga", 0.9768, 0.747, 0.0011], ["Ga", 0.2682, 0.4963, 0.9945], ["Ga", 0.4574, 0.2482, 0.9916], ["Ga", 0.7794, 0.9808, 0.9984], ["Ga", 0.486, 0.766, 0.0006], ["Ga", 0.7014, 0.5434, 0.9922], ["Sc", 0.1546, 0.4092, 0.7393], ["Sc", 0.0703, 0.2059, 0.6705], ["O", 0.8372, 0.8229, 0.6836], ["Sc", 0.4395, 0.6716, 0.6036], ["O", 0.252, 0.348, 0.8757], ["O", 0.4503, 0.0365, 0.6383], ["Sc", 0.1398, 0.3794, 0.5912], ["Sc", 0.6621, 0.413, 0.6104], ["O", 0.0336, 0.6329, 0.9627], ["O", 0.511, 0.62, 0.8934], ["O", 0.5227, 0.7592, 0.5483], ["O", 0.7352, 0.3189, 0.6691], ["O", 0.9811, 0.4737, 0.4861], ["Sc", 0.5408, 0.1337, 0.7493], ["Sc", 0.3539, 0.3393, 0.6624], ["O", 0.0543, 0.3086, 0.947], ["Sc", 0.6348, 0.1532, 0.5266], ["Sc", 0.7351, 0.5452, 0.789], ["O", 0.2447, 0.0974, 0.8834], ["O", 0.7475, 0.8816, 0.8655], ["O", 0.6751, 0.1449, 0.8552], ["Sc", 0.3364, 0.9564, 0.9159], ["Sc", 0.3861, 0.8761, 0.5307], ["O", 0.1609, 0.563, 0.7816], ["O", 0.2543, 0.5925, 0.8594], ["O", 0.7743, 0.4905, 0.9404], ["O", 0.3037, 0.4878, 0.7059], ["O", 0.0514, 0.5608, 0.7057], ["O", 0.7023, 0.6537, 0.8427], ["O", 0.5638, 0.5355, 0.6709], ["O", 0.5832, 0.7847, 0.6306], ["O", 0.3616, 0.8828, 0.9768], ["O", 0.2186, 0.8448, 0.8868], ["O", 0.7434, 0.0386, 0.9444], ["Sc", 0.8772, 0.9264, 0.9087], ["O", 0.1032, 0.7965, 0.8035], ["Sc", 0.6216, 0.3992, 0.7153], ["O", 0.4673, 0.2367, 0.5387], ["O", 0.6967, 0.0399, 0.6164], ["O", 0.1719, 0.1067, 0.9754], ["Sc", 0.8533, 0.1148, 0.5937], ["O", 0.237, 0.4479, 0.5375], ["Sc", 0.4155, 0.4096, 0.5413], ["O", 0.7608, 0.2653, 0.4911], ["Sc", 0.7551, 0.9063, 0.7361], ["O", 0.9133, 0.1075, 0.6581], ["O", 0.8582, 0.8478, 0.4623], ["Sc", 0.4442, 0.6076, 0.719], ["Sc", 0.9066, 0.4495, 0.6815], ["O", 0.0228, 0.7339, 0.5463], ["O", 0.8921, 0.8712, 0.9739], ["O", 0.7782, 0.5377, 0.7219], ["O", 0.5567, 0.5177, 0.761], ["O", 0.7606, 0.5051, 0.5512], ["Sc", 0.5965, 0.2916, 0.8281], ["O", 0.4354, 0.793, 0.8255], ["O", 0.0231, 0.991, 0.4945], ["Sc", 0.1998, 0.6193, 0.6651], ["Sc", 0.5987, 0.1564, 0.6522], ["Sc", 0.2672, 0.7075, 0.8083], ["O", 0.5996, 0.6656, 0.9748], ["O", 0.5243, 0.3794, 0.8799], ["Sc", 0.1174, 0.9502, 0.8428], ["O", 0.294, 0.749, 0.5685], ["O", 0.9202, 0.5792, 0.804], ["Sc", 0.137, 0.8376, 0.5833], ["Sc", 0.116, 0.1093, 0.5289], ["O", 0.3742, 0.8735, 0.4644], ["Sc", 0.2765, 0.2053, 0.8276], ["Sc", 0.7063, 0.6728, 0.6761], ["Sc", 0.1097, 0.5723, 0.5206], ["O", 0.1163, 0.0154, 0.6913], ["O", 0.5063, 0.9303, 0.8982], ["Sc", 0.0098, 0.6726, 0.7619], ["O", 0.0279, 0.5247, 0.8859], ["Sc", 0.7824, 0.0263, 0.8219], ["O", 0.8059, 0.5614, 0.6351], ["Sc", 0.1326, 0.4638, 0.8371], ["Sc", 0.6587, 0.5075, 0.8858], ["Sc", 0.9623, 0.475, 0.9393], ["Sc", 0.3858, 0.1262, 0.5858], ["Sc", 0.5686, 0.7765, 0.8672], ["O", 0.1664, 0.323, 0.7955], ["O", 0.0961, 0.7723, 0.6404], ["O", 0.5101, 0.0032, 0.5496], ["O", 0.5861, 0.7832, 0.7188], ["Sc", 0.8189, 0.1835, 0.7203], ["O", 0.4531, 0.1472, 0.9433], ["O", 0.2256, 0.2458, 0.7065], ["O", 0.1522, 0.6431, 0.4597], ["O", 0.5276, 0.5237, 0.5777], ["Sc", 0.2372, 0.0695, 0.7334], ["O", 0.8538, 0.0508, 0.7612], ["Sc", 0.9803, 0.9225, 0.6589], ["O", 0.6666, 0.0658, 0.7042], ["O", 0.4095, 0.9912, 0.7294], ["Sc", 0.4709, 0.88, 0.6723], ["O", 0.7705, 0.0148, 0.5406], ["O", 0.2492, 0.2365, 0.6142], ["O", 0.9495, 0.0184, 0.8575], ["O", 0.2632, 0.4972, 0.6238], ["O", 0.68, 0.2637, 0.7603], ["O", 0.7442, 0.2679, 0.576], ["O", 0.5035, 0.2968, 0.6203], ["O", 0.0035, 0.4922, 0.5671], ["Sc", 0.8794, 0.6226, 0.5796], ["O", 0.2641, 0.5769, 0.9433], ["Sc", 0.6448, 0.8964, 0.5786], ["Sc", 0.6259, 0.617, 0.527], ["O", 0.2043, 0.0539, 0.7962], ["Sc", 0.3742, 0.4952, 0.898], ["O", 0.2018, 0.1962, 0.4842], ["O", 0.3632, 0.7243, 0.6624], ["O", 0.6259, 0.9693, 0.7836], ["O", 0.9994, 0.2294, 0.5573], ["O", 0.7248, 0.4189, 0.8333], ["O", 0.4442, 0.2051, 0.801], ["Sc", 0.8757, 0.3619, 0.5314], ["Sc", 0.4809, 0.8575, 0.7692], ["Sc", 0.5997, 0.082, 0.9099], ["O", 0.4972, 0.4963, 0.4937], ["O", 0.9724, 0.3016, 0.7185], ["O", 0.8489, 0.7955, 0.7775], ["O", 0.7683, 0.7592, 0.5546], ["O", 0.9832, 0.9587, 0.5893], ["O", 0.3484, 0.7322, 0.7511], ["O", 0.2505, 0.9998, 0.5583], ["O", 0.6547, 0.6449, 0.4613], ["Sc", 0.2297, 0.2387, 0.927], ["O", 0.5981, 0.1002, 0.4621], ["O", 0.4913, 0.2607, 0.7026], ["Sc", 0.1345, 0.6786, 0.907], ["Sc", 0.8945, 0.8806, 0.528], ["Sc", 0.869, 0.7372, 0.8384], ["O", 0.9753, 0.7827, 0.8889], ["O", 0.0303, 0.365, 0.6419], ["O", 0.3437, 0.3579, 0.9668]]}, "definitions": "The barrier for holes is the channel's valence edge less the insulator's, and that for electrons is the insulator's conduction edge less the channel's. By our own rule, the glass's valence edge passes over one filled level for every 20 anions, which in oxides usually puts it 0.2 to 0.7 eV under the highest, and with nitrogen can put it further. Its conduction edge passes over up to as many empty levels that are spread over fewer than ten atoms.", "run_times": ["r²SCAN and HSE06 on the channel's crystal in our DFT code (8 atoms): 15 s on 16 vCPUs (AMD EPYC).", "melt, quench and vibrations of the glass with PET-MAD, 6 runs (105 atoms): 959 to 2,937 s each on 4 vCPUs (AMD EPYC, Intel Xeon).", "r²SCAN relaxation of the glass in our DFT code, 6 runs (105 atoms): 75 to 466 s each on 16 vCPUs (AMD EPYC, Intel Xeon).", "levels of the glass in our DFT code, once with HSE06 and twice with dielectric-dependent PBE0, 6 runs (105 atoms): 253 to 497 s each on 16 vCPUs (AMD EPYC).", "melt and quench of the insulator on the channel with PET-MAD, 10 runs (225 atoms): 481 to 1,650 s each on 16 vCPUs (AMD EPYC, Intel Xeon).", "r²SCAN relaxation of the stack in our DFT code, 10 runs (225 atoms): 153 to 528 s each on 16 vCPUs (Intel Xeon)."]}